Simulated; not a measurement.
{"material": "amorphous SiO₂/largely crystalline HfO₂ with an oxide layer of 50% Lu and 50% Mg", "family": "dipole layers between amorphous silica and largely crystalline hafnia", "design": {"dopant": "Mg", "codopant": "Lu", "share": 50}, "added_cations_1e14_per_cm2": {"Lu": 3.63, "Mg": 3.63}, "method": "Learned potentials made this structure. NEP89 quenched the two films, and PET-MAD relaxed them, and then, with every mass set to 25 u, melted the middle of the stack at 5000 K, held it at 3200 K for 4.5 ps, cooled it to 1400 K in 9 ps and then to 100 K, and relaxed it. r²SCAN at 500 eV (PAW, Γ point, dipole correction) then relaxed it for up to 12 steps, towards 0.12 eV/Å. Atoms tagged 0 stayed where the potentials put them, and those tagged 2 moved as one body. The undoped stacks' and crystalline oxides' values were calculated beforehand in the DFT code, with the same PAW files. A threshold shift is the vacuum step of a blank, which is the same stack with a layer of HfO₂, less this stack's.", "check_against_measurements": "This method missed its check: for six elements, differences between mean shifts were 0.32 V off, where 0.25 was allowed and predicting no change gives 0.44. That supports a large change's direction, and not its size. The other quantities are unchecked. No measured shift was compared for Lu.", "limits": "There is no silicon channel, gate metal or fixed charge, and the layer was put at the interface by hand. The potentials have no explicit long-range electrostatics. PET-MAD's energies favour large dipoles more than r²SCAN's do, so it probably exaggerates differences between layers. The slab's free faces can set its gap. The melt's height is fixed by an assumed volume for each oxide, which the added thickness mostly repeats.", "note": "This is one small glass. Its step scatters from glass to glass by 0.6 to 1.2 V, depending on the layer, so only the mean of many is a prediction. A state's shares are as the DFT code divides it among the atoms, and another division would give other shares.", "zero_of_the_shifts": "The blank only adds HfO₂ to HfO₂, which should shift nothing, yet its vacuum step lies 0.26 ± 0.05 V from that of the stack with no layer, for an unknown cause. So the zero of these shifts is unsure by about that much, and those from the blank were mostly more negative than the measured ones.", "threshold_shift_of_all_cells_V": {"mean": -0.289, "standard_error": 0.077, "cells": 128, "mean_from_the_stack_with_no_layer": -0.025}, "r2SCAN": {"vacuum_step_hafnia_less_silica_eV": -0.561, "slab_gap_eV": 4.047, "highest_filled_state_shares": {"Si": 0.0, "O": 0.91, "Hf": 0.04, "Lu": 0.05, "Mg": 0.0}, "lowest_empty_state_shares": {"Si": 0.0, "O": 0.42, "Hf": 0.57, "Lu": 0.0, "Mg": 0.0}, "threshold_shift_V": -1.305, "largest_force_left_eV_per_angstrom": 0.374, "dopants": {"Lu": {"effective_coordination_number": 5.44, "oxygen_bond_angstrom": 2.206, "share_of_its_oxygens_on_Si": 0.5, "share_of_its_oxygens_on_Hf": 0.6}, "Mg": {"effective_coordination_number": 4.4, "oxygen_bond_angstrom": 2.061, "share_of_its_oxygens_on_Si": 0.69, "share_of_its_oxygens_on_Hf": 0.38}}, "Si_O_Si_bridges": 41, "oxygens_on_one_Si": 14, "O_O_bonds": 0}, "structure_from_the_learned_potentials": {"cell_angstrom": [10.5, 10.5, 28.0], "elements": "Si O O O O Si O Si O O O O O O O O Si O O O O Si Si O Si Si Si Si O O O O O O O O O Si O O O Si Si O O O Si O Si Si Si Si O O Si O O O O O O O Si Si O O Si Si O Si O O O O O O O Hf O O O O O O Hf Hf Hf Hf Hf Hf Hf O O Hf Hf Hf Hf Hf Hf Hf Hf Hf Hf O O O O O Hf O O O Hf O O Hf O O O O O O O O O O O O O Hf O O Hf O O O O O Hf O O O O O Lu O O Lu Lu O Mg O O O Mg Mg O Lu O Mg O O", "tags": "000001100110010111111111100010001000000110111110011101001001010011111110221112121112121112222121111112212212211121221112221222122211222211122112111111111111111111", "positions_angstrom": [[9.438, 1.567, 7.187], [3.667, 6.087, 7.347], [10.252, 8.343, 5.567], [7.912, 2.169, 7.34], [0.241, 3.894, 8.468], [9.87, 1.21, 12.764], [3.106, 1.569, 12.57], [0.986, 3.529, 7.095], [6.335, 0.138, 7.102], [6.892, 5.585, 11.244], [3.149, 9.661, 11.54], [3.45, 8.221, 8.87], [4.907, 9.695, 5.21], [1.598, 2.103, 10.316], [9.073, 8.654, 8.066], [0.74, 5.222, 13.47], [1.626, 5.284, 12.152], [5.466, 7.694, 11.793], [2.5, 3.942, 12.024], [5.368, 0.696, 11.502], [0.635, 8.227, 13.025], [6.304, 6.97, 10.644], [7.784, 2.775, 13.932], [10.212, 8.125, 10.43], [10.13, 4.937, 9.584], [6.342, 1.71, 7.457], [2.511, 9.424, 8.28], [1.383, 8.343, 5.77], [7.457, 8.13, 17.379], [2.467, 2.821, 7.218], [5.47, 8.047, 7.15], [5.261, 2.635, 6.641], [8.29, 1.64, 12.822], [9.355, 0.16, 6.407], [1.267, 4.969, 6.421], [10.402, 2.577, 6.331], [9.43, 6.233, 8.807], [3.481, 10.419, 5.622], [10.253, 1.352, 8.581], [1.602, 10.139, 9.435], [5.409, 6.576, 9.33], [2.72, 5.62, 6.1], [8.408, 9.749, 14.194], [8.971, 4.144, 10.425], [5.989, 1.667, 9.024], [8.056, 9.098, 12.736], [3.538, 9.578, 15.018], [7.583, 8.795, 5.822], [6.082, 9.27, 6.286], [5.575, 2.002, 10.52], [4.017, 0.212, 12.291], [9.093, 7.717, 9.354], [2.229, 6.995, 5.336], [10.251, 0.583, 11.253], [9.071, 9.065, 6.478], [2.196, 9.582, 5.052], [0.732, 5.454, 10.717], [1.453, 8.596, 7.376], [3.56, 4.339, 5.434], [7.655, 7.769, 10.137], [3.37, 10.364, 7.262], [9.849, 0.056, 13.962], [4.518, 7.212, 8.159], [3.714, 2.834, 6.121], [6.657, 3.008, 11.113], [2.745, 6.466, 12.147], [2.776, 2.587, 11.288], [7.684, 4.205, 11.423], [6.317, 2.796, 14.587], [0.606, 0.905, 9.888], [4.116, 2.688, 10.418], [3.457, 1.497, 5.191], [0.355, 9.854, 20.922], [3.859, 2.08, 21.13], [1.899, 8.752, 19.282], [9.182, 0.702, 19.064], [2.734, 0.627, 18.361], [7.358, 0.608, 22.511], [4.446, 5.275, 14.921], [7.353, 9.854, 20.924], [4.371, 9.79, 16.378], [8.99, 5.718, 15.068], [1.979, 3.424, 19.177], [5.605, 7.014, 22.942], [8.882, 2.234, 17.552], [3.857, 0.606, 22.509], [7.222, 6.663, 18.785], [0.348, 7.592, 18.325], [5.475, 4.043, 16.228], [2.106, 8.445, 21.406], [9.106, 3.198, 21.426], [9.104, 4.572, 22.895], [2.107, 1.758, 22.946], [10.302, 4.224, 15.002], [5.606, 8.444, 21.406], [0.672, 0.111, 18.798], [2.472, 2.517, 17.414], [7.627, 9.874, 18.649], [7.598, 6.989, 15.641], [3.72, 5.783, 19.093], [4.103, 9.487, 18.474], [7.355, 5.864, 22.521], [3.855, 5.865, 22.52], [4.287, 2.333, 16.439], [9.105, 7.013, 22.941], [5.604, 9.819, 22.873], [6.187, 7.406, 14.374], [2.104, 4.572, 22.895], [5.607, 3.196, 21.427], [0.3, 9.382, 17.309], [8.894, 2.739, 15.133], [0.939, 7.007, 16.421], [0.355, 5.864, 22.519], [3.754, 4.634, 17.461], [3.854, 4.604, 20.941], [0.357, 0.608, 22.509], [9.103, 8.503, 19.336], [9.152, 3.287, 19.32], [8.008, 0.453, 16.964], [0.355, 4.606, 20.94], [5.606, 4.573, 22.895], [7.356, 4.606, 20.94], [6.925, 2.869, 17.214], [0.356, 2.083, 21.131], [9.109, 9.817, 22.874], [2.105, 7.014, 22.94], [1.606, 6.057, 18.881], [3.856, 7.328, 21.124], [0.355, 7.327, 21.123], [9.106, 8.443, 21.406], [0.393, 2.338, 13.235], [1.713, 3.304, 15.626], [2.108, 3.197, 21.426], [9.107, 1.756, 22.948], [7.356, 7.327, 21.123], [7.358, 2.082, 21.132], [6.697, 5.667, 16.948], [2.189, 10.478, 14.932], [0.137, 4.553, 18.844], [5.609, 1.757, 22.948], [2.107, 9.819, 22.875], [4.507, 10.092, 13.732], [3.781, 7.422, 17.847], [3.851, 9.853, 20.921], [1.775, 8.175, 11.328], [10.096, 4.029, 17.014], [5.725, 0.208, 18.366], [0.655, 8.751, 15.11], [2.985, 6.322, 16.142], [3.136, 8.023, 14.768], [1.962, 1.879, 14.293], [8.078, 4.111, 12.992], [6.993, 10.348, 14.615], [5.83, 8.393, 19.344], [6.18, 8.97, 13.183], [4.552, 6.629, 13.427], [9.325, 6.12, 18.668], [6.046, 0.957, 16.284], [8.969, 8.535, 15.124], [9.442, 7.991, 12.204], [5.629, 5.679, 19.356], [0.535, 1.679, 17.516]]}, "structure_after_r2SCAN": {"cell_angstrom": [10.5, 10.5, 28.0], "elements": "Si O O O O Si O Si O O O O O O O O Si O O O O Si Si O Si Si Si Si O O O O O O O O O Si O O O Si Si O O O Si O Si Si Si Si O O Si O O O O O O O Si Si O O Si Si O Si O O O O O O O Hf O O O O O O Hf Hf Hf Hf Hf Hf Hf O O Hf Hf Hf Hf Hf Hf Hf Hf Hf Hf O O O O O Hf O O O Hf O O Hf O O O O O O O O O O O O O Hf O O Hf O O O O O Hf O O O O O Lu O O Lu Lu O Mg O O O Mg Mg O Lu O Mg O O", "tags": "000001100110010111111111100010001000000110111110011101001001010011111110221112121112121112222121111112212212211121221112221222122211222211122112111111111111111111", "positions_angstrom": [[9.438, 1.567, 7.187], [3.667, 6.087, 7.347], [10.252, 8.343, 5.567], [7.912, 2.169, 7.34], [0.241, 3.894, 8.468], [9.979, 1.35, 12.685], [3.184, 1.685, 12.431], [0.986, 3.529, 7.095], [6.335, 0.138, 7.102], [7.065, 5.741, 11.172], [3.177, 9.788, 11.386], [3.45, 8.221, 8.87], [4.907, 9.695, 5.21], [1.781, 2.176, 10.145], [9.073, 8.654, 8.066], [0.506, 5.465, 12.959], [1.692, 5.413, 11.888], [5.48, 7.789, 11.652], [2.461, 4.004, 12.035], [5.422, 0.862, 11.402], [0.744, 8.332, 13.05], [6.319, 7.034, 10.528], [7.8, 2.796, 13.727], [10.084, 7.966, 10.594], [10.225, 5.008, 9.521], [6.342, 1.71, 7.457], [2.511, 9.424, 8.28], [1.383, 8.343, 5.77], [7.467, 8.262, 17.108], [2.467, 2.821, 7.218], [5.47, 8.047, 7.15], [5.261, 2.635, 6.641], [8.401, 1.752, 12.594], [9.355, 0.16, 6.407], [1.267, 4.969, 6.421], [10.402, 2.577, 6.331], [9.43, 6.233, 8.807], [3.481, 10.419, 5.622], [10.253, 1.352, 8.581], [1.582, 10.157, 9.393], [5.364, 6.494, 9.311], [2.72, 5.62, 6.1], [8.547, 9.729, 13.973], [9.182, 4.25, 10.512], [5.932, 1.689, 8.988], [8.295, 8.791, 12.67], [3.61, 9.702, 14.796], [7.583, 8.795, 5.822], [6.082, 9.27, 6.286], [5.638, 2.179, 10.457], [4.072, 0.314, 12.138], [9.061, 7.724, 9.39], [2.229, 6.995, 5.336], [10.446, 0.721, 11.226], [9.071, 9.065, 6.478], [2.196, 9.582, 5.052], [1.027, 5.515, 10.372], [1.453, 8.596, 7.376], [3.56, 4.339, 5.434], [7.516, 7.893, 9.867], [3.37, 10.364, 7.262], [9.918, 0.163, 13.813], [4.518, 7.212, 8.159], [3.714, 2.834, 6.121], [6.802, 3.152, 10.908], [2.778, 6.594, 11.99], [2.869, 2.737, 11.185], [7.797, 4.335, 11.332], [6.31, 2.8, 14.305], [0.711, 1.002, 9.829], [4.244, 2.998, 10.413], [3.457, 1.497, 5.191], [0.428, 10.04, 20.572], [3.933, 2.267, 20.78], [2.018, 8.936, 18.961], [9.225, 0.903, 18.727], [2.794, 0.854, 18.07], [7.431, 0.794, 22.161], [4.453, 5.405, 14.664], [7.427, 10.04, 20.574], [4.453, 9.935, 16.138], [9.08, 6.046, 14.496], [2.045, 3.587, 18.891], [5.679, 7.201, 22.592], [8.848, 2.43, 17.214], [3.931, 0.793, 22.159], [7.341, 6.811, 18.502], [0.432, 7.786, 18.078], [5.478, 4.182, 15.939], [2.18, 8.632, 21.056], [9.18, 3.385, 21.076], [9.178, 4.759, 22.546], [2.181, 1.944, 22.596], [10.281, 4.36, 14.648], [5.68, 8.631, 21.056], [0.727, 0.388, 18.525], [2.545, 2.708, 17.153], [7.67, 10.051, 18.316], [7.632, 7.142, 15.377], [3.829, 5.999, 18.798], [4.166, 9.646, 18.196], [7.429, 6.051, 22.171], [3.929, 6.051, 22.17], [4.214, 2.466, 15.96], [9.179, 7.2, 22.592], [5.678, 10.005, 22.523], [6.163, 7.566, 14.228], [2.178, 4.759, 22.545], [5.681, 3.383, 21.077], [0.362, 9.621, 17.115], [8.877, 2.841, 14.95], [0.942, 7.232, 16.184], [0.429, 6.05, 22.169], [3.872, 4.724, 17.227], [3.928, 4.791, 20.591], [0.43, 0.794, 22.16], [9.136, 8.67, 19.006], [9.21, 3.474, 18.976], [8.026, 0.623, 16.633], [0.429, 4.792, 20.59], [5.679, 4.759, 22.545], [7.43, 4.793, 20.59], [6.874, 2.984, 16.933], [0.43, 2.269, 20.781], [9.182, 10.004, 22.524], [2.178, 7.2, 22.59], [1.698, 6.188, 18.484], [3.93, 7.515, 20.775], [0.429, 7.514, 20.773], [9.18, 8.63, 21.057], [0.434, 2.516, 13.233], [1.737, 3.766, 15.369], [2.182, 3.383, 21.076], [9.181, 1.943, 22.598], [7.429, 7.514, 20.774], [7.432, 2.269, 20.782], [6.853, 5.749, 16.62], [2.316, 10.686, 14.723], [0.196, 4.699, 18.462], [5.683, 1.944, 22.599], [2.181, 10.006, 22.525], [4.609, 10.177, 13.543], [3.84, 7.573, 17.522], [3.925, 10.039, 20.572], [1.665, 8.344, 11.286], [9.978, 4.302, 16.635], [5.777, 0.398, 18.068], [0.754, 9.054, 15.0], [2.919, 6.381, 15.908], [3.187, 8.155, 14.595], [2.196, 2.196, 14.161], [8.106, 4.192, 12.912], [7.132, 10.436, 14.247], [5.857, 8.569, 19.019], [6.339, 9.036, 12.942], [4.518, 6.84, 13.255], [9.428, 6.291, 18.409], [6.054, 1.06, 15.923], [9.082, 8.694, 15.094], [9.634, 7.293, 12.744], [5.73, 5.84, 19.019], [0.599, 1.972, 17.206]]}, "run_times": ["melt and quench of 2 cells with the learned potential PET-MAD, 64 runs (162 atoms): 2,270 to 4,951 s each on 4 vCPUs (AMD EPYC, Intel Xeon).", "r²SCAN relaxation, 128 runs (162 atoms): 87 to 965 s each on 16 vCPUs (AMD EPYC, Intel Xeon).", "HSE06 single point, 4 runs (162 atoms): 624 to 1,263 s each on 16 vCPUs (AMD EPYC, Intel Xeon)."]}